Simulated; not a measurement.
{"formula": "USiSe", "space_group": "I4/mmm", "property": "electric field gradients and quadrupole couplings", "method": {"name": "r²SCAN", "program": "dft", "known_error": "In our tests on 74 crystals, none a known magnet or with a U, 83 quadrupole couplings lay typically 10% from the measured ones, but small ones can be far off, and in four salts with nearly degenerate d orbitals Fe's Mössbauer splittings were mostly 1.6 to 3 times too large."}, "notes": ["The gradients are for atoms at rest. Vzz is the tensor's principal value of largest size.", "Spin–orbit coupling is left out, which can move the gradients at and beside U. In our tests it moved some heavy elements' by next to nothing, and Bi's in Bi₂Se₃ by over half.", "The gradients are those of the magnetic state, whose order, uneven filling of the orbitals or slight distortion can give a site a gradient or an asymmetry that the structure's symmetry forbids. Where it makes a site's atoms differ, the largest is given.", "The remaining notes are on the crystal's structure and ground state.", "A partly filled 5f shell has several states in r²SCAN, and a calculation can end in one that is up to 0.1 eV per atom above the lowest, with another gap and another ranking of the magnetic orders. In our tests, r²SCAN's volumes for metals with moments on uranium ran from 4% too small to 7% too large.", "DFT can miss strong correlation in the 5f bands of uranium, so the real states at the Fermi level may be quite different.", "r²SCAN can give a metal moments that are too large, or that the real one lacks, and can choose the wrong order."], "caution": "Some of these results are doubtful; see the notes after them.", "values": {"sites": {"U": {"Vzz_1e21_V_per_m2": null}, "Si": {"Vzz_1e21_V_per_m2": -8.54, "asymmetry": 0.52}, "Se": {"Vzz_1e21_V_per_m2": -1.44, "asymmetry": 0.0, "Vzz_axis": "along c (towards a neighbouring U)"}}}, "structure": {"cell": {"a": 3.868, "c": 17.434}, "sites": [["U", "4e", 0, 0, 0.1293], ["Si", "4c", 0, 0.5, 0], ["Se", "4e", 0, 0, 0.312]], "relaxed_in": "r²SCAN", "starting_structure": "a calculated one from the Materials Project"}, "ground_state": {"method": "r²SCAN", "program": "dft", "energy_above_hull_meV_per_atom": 83, "magnetic_order": "ferromagnetic", "kind_of_order_is_decided_in_this_method": false}, "notes_on_the_results": {"notes": ["In 10²¹ V/m², Vzz comes out as +15.5 (asymmetry 0.00) at U. That isn't given as a value, since the f shell may be partly filled, and this calculation can't be relied on for which of its orbitals are filled.", "By Löwdin's projections, Se's p orbital along the axis of Vzz holds 1.49 electrons, and the two across it 1.45 each on average. These counts move charge from anions to cations, so they compare only between sites with like neighbours, and to about 0.03 electron. In our tests an imbalance of under 0.2 electron followed the gradient poorly.", "At Si, a coarser mesh of k-points may change the gradient by up to a quarter, or by 0.04 × 10²¹ V/m² where it is small.", "The remaining notes are on the crystal's structure and ground state.", "The ground state's moments on uranium are the spins alone, without the orbital moments that spin–orbit coupling brings. The real moments on uranium, and their order, may be quite different, and in many such metals they vanish.", "The magnetic order is undecided, since the lowest states are too close to rank with confidence."]}, "run_times": {"this_property": ["r²SCAN single point with electric field gradients, 2 runs (6 atoms, spin-polarised): 56 s (1,600 k-points) and 64 s (3,087 k-points) on 16 vCPUs (AMD EPYC).", "r²SCAN single point (6 atoms, 784 k-points, spin-polarised): 83 s on 4 vCPUs (AMD EPYC).", "Together these used 38 vCPU-minutes."]}}